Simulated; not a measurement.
{"formula": "Sr2Pd6SiP", "space_group": "R-3m", "property": "plasma frequency and Fermi velocity", "method": {"name": "r²SCAN", "program": "The DFT code and BoltzTraP2 26.3.1", "known_error": "In our tests on 28 metals, its plasma frequencies missed the measured ones by 13% in the median and were mostly too high, most of all in the magnets Fe and FeSn, at 1.7 and 2.6 times the measured."}, "notes": ["BoltzTraP2 interpolated the bands from 288 irreducible k-points. The sums over the Fermi surface are at 300 K, without spin–orbit coupling. The plasma frequency is Drude's, unscreened. All electrons are taken to have one mean free path λ, which isn't calculated. Correlations that make electrons heavier are left out."], "structure": {"cell": {"a": 6.478, "c": 16.295}, "sites": [["Sr", "6c", 0, 0, 0.2826], ["Pd", "18h", 0.1418, 0.8582, 0.11], ["Si", "3a", 0, 0, 0], ["P", "3b", 0, 0, 0.5]], "relaxed_in": "r²SCAN", "starting_structure": "a calculated one from the Alexandria database"}, "values": {"plasma_frequency_eV": 3.22, "rms_fermi_velocity_1e5_m_per_s": 4.38, "resistivity_times_mean_free_path_1e-16_ohm_m2": 23.2, "lowest_plasma_frequency_eV": 2.53, "highest_plasma_frequency_eV": 3.52, "resistivity_times_mean_free_path_along_best_axis_1e-16_ohm_m2": 20.0, "resistivity_times_mean_free_path_along_worst_axis_1e-16_ohm_m2": 34.1}, "ground_state": {"method": "r²SCAN", "program": "dft", "energy_above_hull_meV_per_atom": 31, "magnetic_order": "none"}, "notes_on_the_results": {"notes": ["The plasma frequency is 3.52 eV in the ab plane and 2.53 along c, with a root mean square of 3.22. On their own k-mesh, these sums have 0.41 states per eV and atom at the Fermi level.", "The resistivity times λ is 20.0 × 10⁻¹⁶ Ω m² in the ab plane and 34.1 along c, with a harmonic mean of 23.2."]}, "run_times": {"this_property": ["r²SCAN single point with band energies (10 atoms, 6×6×6 k-mesh, bands at 44 k-points): 16 s on 4 vCPUs (AMD EPYC).", "r²SCAN single point with band energies, 4 runs (10 atoms, 6×6×6 k-mesh): from 13 s (bands at 288 k-points) to 23 s (bands at 320 k-points) on 16 vCPUs, summing to 77 s.", "BoltzTraP2, band interpolation and Boltzmann transport, 3 runs (10 atoms, 3 bands): from 6 s (44 irreducible k-points) to 6 s (288 irreducible k-points) on 4 vCPUs (Intel Xeon), summing to 18 s.", "Together these used 23 vCPU-minutes."]}}